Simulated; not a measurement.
{"title": "A matched pair for the selective deposition of Ru: RuO₄, with MeSH as the inhibitor, on Ru(0001) and on SiO₂", "precursor": "RuO₄ [ruthenium tetroxide]", "inhibitor": "MeSH [methanethiol]", "co-reactant": "H₂ [hydrogen]", "series": ["Selective deposition: RuO₄ [ruthenium tetroxide], after each inhibitor, on two surfaces. The first is bare Ru(0001), and the second is amorphous SiO₂ with 4.1 OH per nm²"], "method": "Plane-wave PAW DFT, on periodic slabs. Learned potentials quenched any glass and proposed the poses and paths, and r²SCAN+rVV10 refined the lowest, so it gives the structures, bond lengths and charges. The other functionals' energies are single points on those structures, with hybrids only where the slab has a gap. A lower pose or path may exist, and only a few sorts of first reaction were searched. On a layer those were up to three sorts at what is left of the surface, and one attack on the inhibitor.", "known_errors": "Such calculations failed our test of whether they predict a measured selectivity. A kinetic rule, which we fixed beforehand, turned their energies into a call of growth on one surface, on the other, or with no selectivity. It was right for 22 of 50 published cases (44%), where always saying “no selectivity” is right for 25. Of the 25 selective cases it got 6 and had 3 backwards, and it called 9 of the other 25 selective. Where all the functionals agreed it was right for 19 of 38. On 24 further cases it got 11, as does that same guess. This tests the slabs, the energies and that rule together, and says nothing of any one energy's accuracy. The simpler comparisons of rates that are given here weren't tested themselves, and neither they nor the methods' agreement should be read as a forecast of whether or where a film grows. Each surface is one small, ideal patch, which is taken to stay as it is. A rate is that of the most reactive site that was found, however scarce, so a face with few such sites can seem as reactive as one with many. Steps, grain boundaries, dirt, later reactions, the precursor's decomposition in the gas and the growth of nuclei are left out, so a ratio of first steps' rates isn't a film's selectivity. This method's transition states missed our check against measurements: r²SCAN+rVV10 put 18 of 19, mostly of small molecules on silicon and metals, lower against the gas than experiments do, and was off by 0.38 eV on average (76% of their mean size, or 3.7 decades in a rate at 250 °C), and rev-vdW-DF2 by 0.30 eV (59%). A second check judged r²SCAN+rVV10's mean errors by pass marks that we fixed beforehand. Its measurements are mostly of small molecules, and its desorptions mostly of weakly bound ones, near 200 K. The 55 free-energy barriers to desorption from metals were 22% off, mostly too high, which passes, but is no better than guessing one value for all (rev-vdW-DF2 was 30% off, mostly too low, and misses). Without Au and Ag r²SCAN+rVV10's error is 32%, which would miss. The 31 on bare oxides and graphite were 18% off, which passes (rev-vdW-DF2 was 29% off, and misses). The 20 prefactors of desorption were 1.5 decades off, mostly too high, which only just passes, but is no better than guessing one value for all. The 16 free-energy barriers to a first reaction on metals were 26% off, mostly too low, which misses (rev-vdW-DF2 was 26% off, mostly too low, and misses). The 14 free-energy barriers to a layer's decomposition on metals were 51% off, mostly too high, which misses, and is no better than guessing one value for all (rev-vdW-DF2 was 50% off, and misses). The worst was four times too high, in a perfect layer that left its fragments no free site, and 3 more layers gave no value. The 10 chances that a precursor reacts at a collision were 4.2 decades off, too high in 8, which misses, and is no better than guessing one value for all (rev-vdW-DF2 was 4.0 decades off, too high in 8, and misses). About half of those references are our estimates from the dose that saturates a face, whereas the calculation is for its best site. The 12 chances that H₂ or CH₄ reacts at a collision with a metal were 1.6 decades off, too high in 12, which passes (rev-vdW-DF2 was 1.0 decades off, too high in 10, and passes). The 43 full layers' densities were 27% off, which misses. On metals the outcome was right for 42 of 43 molecules that react on heating, and 18 of 27 that leave whole, which misses. Another 5 of its slowest cases hadn't ended. No rate was checked for a precursor of Mo, Ru or Hf, on a native oxide, or for any precursor on a layer. The SiO₂ slab isn't in its lowest form. The values here count from the slab as it was prepared, unless they say otherwise.", "definitions": "Energies are electronic ones, in eV, with no zero-point term. A binding energy, a top and a reaction energy count from the surface and the molecule apart, and are negative where they lie lower. A reaction's top is its highest saddle, or what stands in for one, and its products may lie higher still. Its barrier is that top above the whole molecule's bound state, as it's given. No barrier was searched between that state and the gas or a path's start, so the desorption barrier is taken as the binding's size. A reaction's values are those of the site where its path was followed, and its product may lie lower at another. A table of the fastest reaction's rates takes each method's own fastest at each temperature. But on a layer each reaction's way in from the gas was followed too, and gives the top where it's the harder step. A layer's loss counts from the intact layer, with any co-reactant apart. It's that of one of the better-held molecules, so a weaker one may go sooner, and the last ones later. A method that has no value for it is given r²SCAN+rVV10's in the fates. Those and the uptakes are a freshly dosed layer's, before any co-reactant. A star marks what is bound to the surface, and ·H a molecule or ligand that has taken up a hydrogen.", "rates": {"about": "Rates are by transition-state theory, from each named method's energies on r²SCAN+rVV10's structures, with a value for each temperature. The spread is the range of the methods' logarithms. rev-vdW-DF2 and optB88-vdW are close kin, so their agreement shows little. Gases are ideal, with their translation, rigid rotation, symmetry number and spin. Calculated vibrations are r²SCAN+rVV10's harmonic ones, of the whole molecule and of the surface's light atoms that it engages. A small imaginary one counts as real, and any under 50 cm⁻¹ is raised to that. Vibrations from the clean face are r²SCAN+rVV10's harmonic ones for the same sort of state without the inhibitor, so they leave out any entropy that crowding takes. Estimated vibrations come from a rule of ours, which turns a gas's rigid motions into soft vibrations and is fitted to calculated ones, so their prefactors are only typical ones. On 919 calculated states, most of them outside that fit, it misses the free energy's thermal part by 12% on average (about 13-fold in a rate at 280 °C), and by far more with bulky ligands, so it's shifted to match a like calculated state where there is one. Every site is taken to cover 0.2 nm², to match the calculated one, to ignore its neighbours and to trap each molecule that strikes it while it's empty. Desorption follows from that by detailed balance. “At once” marks a constant over kT/h, about 10¹³ s⁻¹, where this theory fails and no spread is given. A reaction's rate is how fast an unreacted site is converted for good, if that were its only reaction. A product can fall back until its by-product leaves, or until a further step uses it up, which is assumed to take a second. Only the time that a site spends unreacted is counted, so a rate can exceed that step's. A layer's group that leaves as a molecule counts as lost only once it's in the gas. An H atom that splits off an arriving molecule on a metal is assumed not to return. The rate includes the wait for a molecule, so it can't exceed the collisions, and methods that all reach that limit may still differ on the barrier. Tunnelling, other conformers and a weakly bound molecule's free gliding are left out, so the spread isn't the whole error. These are single steps on an ideal face, and not rates of growth.", "celsius": [150, 250, 350], "pressures_Pa": {"precursor": 10, "inhibitor": 100, "co-reactant": 100}}, "surfaces": {"Ru(0001)": {"is": "bare Ru(0001)", "work_function_eV": {"r²SCAN+rVV10": 5.15}}, "SiO₂": {"is": "amorphous SiO₂ with 4.1 OH per nm²", "note": "This is one patch of 1.5 nm² of one glass, whose sites differ from each other and from other patches'. It has strained small rings, and hollows about 5 Å deep.", "slab's_band_edges_from_the_vacuum_eV": {"r²SCAN+rVV10": {"highest_filled": -8.15, "lowest_empty": -1.93}, "HSE06-D3(BJ)": {"highest_filled": -9.09, "lowest_empty": -1.75}}}}, "precursor_on_the_clean_surfaces": {"Ru(0001)": {"cell": "1.01 nm², 64 atoms before the gas, 3×3 k-points and 540 eV", "doubts": ["Some of these results are doubtful; see the notes after them."], "whole_molecule": {"held_by": "9 bonds between its O and the face's Ru and 1 bond between its Ru and the face's Ru", "shortest_distances_Å": {"its O to the face's Ru": 2.13, "its Ru to the face's Ru": 2.78}, "its_most_stretched_bond": "Ru–O, by 17%", "bader_charge_of_the_bound_molecule_e": -1.9, "binding_energy_eV": {"r²SCAN+rVV10": -4.76, "rev-vdW-DF2": -4.09, "optB88-vdW": -4.15, "spread": "0.67 eV (14%)"}, "vibrations": "calculated", "desorption": {"log10_prefactor_per_second_at_250_C": 16.8, "log10_rate_constant_per_second": {"r²SCAN+rVV10": [-39.2, -28.5, -21.2], "rev-vdW-DF2": [-31.1, -21.9, -15.7], "optB88-vdW": [-31.9, -22.5, -16.2], "spread": [8.1, 6.6, 5.5]}}}, "fastest_reaction_by_r²SCAN+rVV10_at_250_C": {"equation": "RuO₄ → RuO₃* + O*", "doubts": ["Some of these results are doubtful; see the notes after them."], "sort": "scission of its Ru–O bond", "lengths_at_its_top_Å": {"Ru–O, parting": 2.31}, "bader_charge_of_the_gas's_atoms_at_its_end_e": -2.4, "reaction_energy_eV": {"r²SCAN+rVV10": -5.64, "rev-vdW-DF2": -4.83, "optB88-vdW": -4.86, "spread": "0.81 eV (14%)"}, "vibrations": "calculated", "notes_on_the_results": {"doubts": ["One of its bonds parts where no saddle was located, so its saddle is that of another stage.", "Its reaction energy is that of a lower form of the product, to which no way was calculated."]}}, "notes_on_the_results": {"doubts": ["The search for poses also met a reacted state (RuO₄ → RuO₂* + O* + O*) at about -6.7 eV in r²SCAN+rVV10, below the bound molecule and every product on the surface that is given. No path to it is given, so the molecule may be held more firmly than these values and rates suggest.", "One of its paths starts from a minimum at about -5.3 eV in r²SCAN+rVV10, which lies below the bound molecule but wasn't counted as whole. A molecule that settles there is held more firmly, and may face higher barriers, than is given."]}}, "SiO₂": {"cell": "1.45 nm², 101 atoms before the gas, 1×1 k-points and 540 eV", "whole_molecule": {"held_by": "no bond or hydrogen bond, going by distances", "shortest_distances_Å": {"its Ru to the face's O": 3.24}, "bader_charge_of_the_bound_molecule_e": -0.02, "binding_energy_eV": {"r²SCAN+rVV10": -0.64, "rev-vdW-DF2": -0.49, "optB88-vdW": -0.7, "HSE06-D3(BJ)": -0.7, "ωB97M-V": -0.62, "spread": "0.21 eV (33%)"}, "vibrations": "calculated", "desorption": {"log10_prefactor_per_second_at_250_C": 15.2, "log10_rate_constant_per_second": {"r²SCAN+rVV10": [8.9, 10.1, 10.9], "rev-vdW-DF2": [10.6, 11.5, 12.1], "optB88-vdW": [8.2, 9.5, 10.4], "HSE06-D3(BJ)": [8.2, 9.6, 10.5], "ωB97M-V": [9.1, 10.3, 11.1], "spread": [2.4, 2.0, 1.7]}}}, "fastest_reaction_by_r²SCAN+rVV10_at_250_C": {"equation": "O–H* + RuO₄ → O–RuO₃(OH)*", "doubts": ["Some of these results are doubtful; see the notes after them."], "sort": "addition of the face's O–H to its oxo ligand", "lengths_at_its_top_Å": {"O–H, parting": 1.39, "H–O, forming": 1.07, "Ru–O, forming": 2.22}, "bader_charge_of_the_gas's_atoms_at_its_end_e": -0.1, "reaction_energy_eV": {"r²SCAN+rVV10": 0.51, "rev-vdW-DF2": 0.62, "optB88-vdW": 0.41, "HSE06-D3(BJ)": 0.64, "ωB97M-V": 0.67, "spread": "0.26 eV (51%)"}, "vibrations": "calculated", "log10_prefactor_per_second_at_250_C": 11.0, "notes_on_the_results": {"doubts": ["By r²SCAN+rVV10 at 250 °C its product mostly falls back, so its rate rests on the assumed further step, and would be higher if that is quicker."]}}}}, "inhibitor_on_the_clean_surfaces": {"Ru(0001)": {"cell": "1.01 nm², 64 atoms before the gas, 3×3 k-points and 510 eV", "whole_molecule": {"held_by": "2 bonds between its S and the face's Ru", "shortest_distances_Å": {"its S to the face's Ru": 2.31}, "bader_charge_of_the_bound_molecule_e": 0.01, "binding_energy_eV": {"r²SCAN+rVV10": -1.8, "rev-vdW-DF2": -1.57, "optB88-vdW": -1.47, "spread": "0.33 eV (18%)"}, "vibrations": "calculated", "desorption": {"log10_prefactor_per_second_at_250_C": 17.2, "log10_rate_constant_per_second": {"r²SCAN+rVV10": [-3.0, 0.9, 3.5], "rev-vdW-DF2": [-0.3, 3.0, 5.3], "optB88-vdW": [0.9, 4.0, 6.1], "spread": [3.9, 3.1, 2.6]}}}, "fastest_reaction_by_r²SCAN+rVV10_at_250_C": {"equation": "MeSH → SMe* + H*, by S–H scission", "sort": "scission of its S–H bond", "lengths_at_its_top_Å": {"S–H, parting": 1.43}, "bader_charge_of_the_gas's_atoms_at_its_end_e": -0.52, "vibrations": "calculated", "log10_prefactor_per_second_at_250_C": 12.5}, "other_reactions": [{"equation": "MeSH → CH₃S* + H*"}, {"equation": "MeSH → CH₃S* + H*, by C–H scission", "doubts": ["Some of these results are doubtful; see the notes after them."], "notes_on_the_results": {"doubts": ["Its reaction energy is that of a lower form of the product, to which no way was calculated."]}}]}, "SiO₂": {"cell": "1.45 nm², 101 atoms before the gas, 1×1 k-points and 540 eV", "whole_molecule": {"held_by": "2 hydrogen bonds between its S and the face's H", "shortest_distances_Å": {"its S to the face's H": 2.36}, "bader_charge_of_the_bound_molecule_e": 0.07, "binding_energy_eV": {"r²SCAN+rVV10": -0.67, "rev-vdW-DF2": -0.67, "optB88-vdW": -0.79, "HSE06-D3(BJ)": -0.76, "ωB97M-V": -0.65, "spread": "0.14 eV (21%)"}, "vibrations": "calculated", "desorption": {"log10_prefactor_per_second_at_250_C": 15.5, "log10_rate_constant_per_second": {"r²SCAN+rVV10": [8.9, 10.2, 11.0], "rev-vdW-DF2": [8.9, 10.2, 11.1], "optB88-vdW": [7.5, 9.1, 10.1], "HSE06-D3(BJ)": [7.8, 9.3, 10.3], "ωB97M-V": [9.1, 10.4, 11.2], "spread": [1.6, 1.3, 1.1]}}}, "fastest_reaction_by_r²SCAN+rVV10_at_250_C": {"equation": "OH* + MeSH → SMe* + H₂O", "sort": "condensation of its S–H with the face's O–H group", "lengths_at_its_top_Å": {"S–H, parting": 1.8, "O–H, parting": 1.12, "Si–S, forming": 2.46, "H–O, forming": 1.06}, "reaction_energy_with_the_by_product_in_the_gas_eV": {"r²SCAN+rVV10": 0.76, "rev-vdW-DF2": 0.68, "optB88-vdW": 0.66, "HSE06-D3(BJ)": 0.65, "ωB97M-V": 0.76, "spread": "0.11 eV (14%)"}, "desorption_barrier_of_the_by_product_eV": {"r²SCAN+rVV10": 0.44, "rev-vdW-DF2": 0.37, "optB88-vdW": 0.46, "HSE06-D3(BJ)": 0.38, "ωB97M-V": 0.41, "spread": "0.09 eV (20%)"}, "vibrations": "calculated", "log10_prefactor_per_second_at_250_C": 10.8}, "other_reactions": [{"equation": "MeSH → SMe* + H*, by S–H scission, opening one of the face's Si–O bonds", "notes_on_the_results": {"doubts": ["At 250 °C its product mostly falls back.", "A path with a saddle 0.29 eV lower was passed over, for its poorer product or its other stages."]}}]}}, "inhibitor_layers": {"Ru(0001)": {"form": "a layer of CH₃S from MeSH, held by S–Ru bonds (MeSH → CH₃S* + ½ H₂)", "molecules_in_the_cell": 10, "molecules_per_nm2": 6.3, "height_Å": 4.0, "bonds_to_the_face": {"S–Ru": {"for_each_molecule": 3.0, "mean_Å": 2.44}}, "share_of_the_face_hidden_from_above": 0.89, "widest_opening_from_above_Å": 1.0, "widest_opening_with_one_missing_Å": 2.1, "energy_of_adding_the_first_eV": {"r²SCAN+rVV10": -2.59, "rev-vdW-DF2": -2.38, "optB88-vdW": -2.28, "spread": "0.31 eV (12%)"}, "loss_by_heat": {"equation": "CH₃S* → CH₃* + S*", "doubts": ["Some of these results are doubtful; see the notes after them."], "reaction_energy_eV": {"r²SCAN+rVV10": -0.09, "rev-vdW-DF2": -0.02, "optB88-vdW": 0.04, "spread": "0.13 eV"}, "vibrations": "calculated and estimated", "log10_rate_of_crossing_its_top_per_molecule_per_second": {"r²SCAN+rVV10": [6.4, 7.6, 8.4], "rev-vdW-DF2": [5.8, 7.1, 8.0], "optB88-vdW": [4.4, 6.0, 7.1], "spread": [2.0, 1.6, 1.3]}, "notes_on_the_results": {"doubts": ["By r²SCAN+rVV10 at 250 °C its product mostly falls back, so its rate of crossing is an upper limit on its decomposing by this path.", "In CH₃S* → CH₃* + S* nothing was followed to the gas. Its products lie where the path ended, which may be far above their lowest places. So the molecule may decompose nearly as fast as it crosses that top."]}}, "loss_by_H₂": {"equation": "CH₃S* + H₂ → MeSH + H*", "doubts": ["Some of these results are doubtful; see the notes after them."], "note": "In r²SCAN+rVV10 its top is crossed far faster than this, and the rate is set by the escape of what leaves.", "reaction_energy_with_the_by_product_adsorbed_eV": {"r²SCAN+rVV10": 0.28, "rev-vdW-DF2": 0.51, "optB88-vdW": 0.65, "spread": "0.37 eV (132%)"}, "reaction_energy_with_the_by_product_in_the_gas_eV": {"r²SCAN+rVV10": 1.38, "rev-vdW-DF2": 1.45, "optB88-vdW": 1.59, "spread": "0.21 eV (15%)"}, "vibrations": "calculated", "log10_rate_per_molecule_per_second": {"r²SCAN+rVV10": [-8.0, -5.0, -2.9], "rev-vdW-DF2": [-8.9, -5.6, -3.5], "optB88-vdW": [-10.6, -7.0, -4.6], "spread": [2.6, 2.0, 1.7]}, "notes_on_the_results": {"doubts": ["The layer is crowded, in that its weakest molecule gains 1.0 eV less than a lone one in r²SCAN+rVV10. Any one molecule's loss can relieve that, so a fast loss may only thin the layer."]}}}, "SiO₂": {"no_layer": "No layer was built, since by r²SCAN+rVV10 the whole molecule leaves within a second even at 100 °C, and no reaction that was found would leave a lasting product within an hour at 1 kPa and up to 400 °C."}}, "precursor_on_a_full_layer": {"Ru(0001)": {"note": "These take the layer as given, though r²SCAN+rVV10 doesn't show it to stay at 150 or 250 or 350 °C.", "cell": "1.57 nm², with 150 atoms in the slab and its layer, 2×2 k-points and a cutoff of 540 eV", "doubts": ["Some of these results are doubtful; see the notes after them."], "not_searched": ["No further reaction was searched, since in the learned potential the precursor reacts freely with the face itself."], "whole_molecule": {"held_by": "the charge that it has traded with the surface, with no bond or hydrogen bond, going by distances", "shortest_distances_Å": {"its Ru to an inhibitor's H": 2.94}, "height_of_its_Ru_above_the_undisturbed_layer's_highest_heavy_atom_Å": 1.9, "bader_charge_of_the_bound_molecule_e": -0.87, "binding_energy_eV": {"r²SCAN+rVV10": -1.7, "rev-vdW-DF2": -1.27, "optB88-vdW": -1.32, "spread": "0.43 eV (25%)"}, "vibrations": "estimated", "desorption": {"log10_prefactor_per_second_at_250_C": 15.4, "log10_rate_constant_per_second": {"r²SCAN+rVV10": [-3.6, 0.1, 2.5], "rev-vdW-DF2": [1.6, 4.3, 6.1], "optB88-vdW": [1.0, 3.7, 5.6], "spread": [5.2, 4.2, 3.6]}}}, "fastest_reaction_by_r²SCAN+rVV10_at_250_C": {"equation": "RuO₄ → RuO₃* + O*, where the product has changes beyond this equation (1 more O parted from the Ru)", "doubts": ["Some of these results are doubtful; see the notes after them."], "sort": "scission of its Ru–O bond", "lengths_at_its_top_Å": {"Ru–O, parting": 2.34}, "reaction_energy_eV": {"r²SCAN+rVV10": -3.64, "rev-vdW-DF2": -2.73, "optB88-vdW": -2.65, "spread": "0.99 eV (27%)"}, "vibrations": "from the clean face and estimated", "notes_on_the_results": {"doubts": ["Its saddle wasn't followed down to the reactants and the products.", "The search moved inhibitors by up to 1.9 Å across the face, and the energies include that. No barrier to those moves was calculated, so the layer may block more than this shows.", "Other bonds changed too, or an inhibitor was pushed up, and the energies include that."]}}, "notes_on_the_results": {"doubts": ["The bound precursor is partly or wholly an ion, with no bond to the face or the layer. Such ions repel, so this binding holds only for about one to a cell, and doesn't show that they would fill the sites. No hybrid checked that transfer of charge, which semilocal functionals tend to overstate."]}}}, "precursor_on_a_layer_with_one_molecule_missing": {"Ru(0001)": {"note": "These take the layer as given, though r²SCAN+rVV10 doesn't show it to stay at 150 or 250 or 350 °C.", "cell": "1.57 nm², with 145 atoms in the slab and its layer, 2×2 k-points and a cutoff of 540 eV", "doubts": ["Some of these results are doubtful; see the notes after them."], "not_searched": ["No further reaction was searched, since in the learned potential the precursor reacts freely with the face itself."], "whole_molecule": {"held_by": "bonding of its O to the face's Ru", "shortest_distances_Å": {"its O to the face's Ru": 1.98}, "height_of_its_Ru_above_the_undisturbed_layer's_highest_heavy_atom_Å": -0.2, "bader_charge_of_the_bound_molecule_e": -1.38, "binding_energy_eV": {"r²SCAN+rVV10": -3.51, "rev-vdW-DF2": -3.04, "optB88-vdW": -3.15, "spread": "0.47 eV (13%)"}, "vibrations": "estimated", "desorption": {"log10_prefactor_per_second_at_250_C": 17.7, "log10_rate_constant_per_second": {"r²SCAN+rVV10": [-23.9, -15.9, -10.6], "rev-vdW-DF2": [-18.3, -11.4, -6.7], "optB88-vdW": [-19.6, -12.5, -7.7], "spread": [5.6, 4.5, 3.9]}}}, "notes_on_the_results": {"doubts": ["The search moved inhibitors by up to 1.8 Å across the face, and the energies include that. No barrier to those moves was calculated, so the layer may block more than this shows."]}}}, "comparison": {"about": "These are calculated steps on ideal slabs, and no forecast of whether or where a film grows, even where the methods agree. A rule that we built on such steps called 22 of 50 published cases of selective deposition rightly (44%), where always saying “no selectivity” gets 25. What follows comes from the same states as the rates above. The precursor's uptake is how often an empty site gains it for at least a second. Where the bound molecule stays that long, every collision is assumed to count, less any that a calculated saddle before that state turns back. Otherwise it's the collisions times the chance of its likeliest reaction that leaves its central atom there. It has a range where a product can fall back or carry that atom off, or where the whole molecule, if it ignored its neighbours, would fill most sites but leaves within a second, as the further step that uses that state up takes a second or no time. Where r²SCAN+rVV10 has a by-product leave within that second, its calculated exit is the further step, and gives no range. By our own criterion the inhibitor stays where a lone molecule takes the layer's form within 100 s at 100 Pa, and then can't return to the gas within a second. A form that loses an H to a metal, or an acidic one to a bare metallic nitride's N or a metal's adsorbed O (whose hop to the metal is assumed), stays instead unless it's over 0.2 eV uphill in free energy, with that H adsorbed or gone as H₂ at 0.1 Pa, and always where we lack the H's energy. The layer is then taken to be complete, unless heat removes one of its molecules, or takes one over the top of a scission on a metal (other than a β hydrogen's), within a second, which may only thin it, and the precursor then has no rate. Nor has it where a form that wouldn't last crosses such a top, or loses one of two fragments other than H, sooner than it returns to the gas. Otherwise, where no form stays the surface is taken to be clean, though a few molecules may still break there, and where only another form does, whose layer wasn't calculated, the precursor has no rate. A layer is full by our own cut-off on what a further molecule gains, and a missing molecule's site is as it was before the inhibitor came. Further bonds, cross-links and reactions of a molecule's leftover ligands are left out, and only a few sorts of loss were searched. A form that has given off a by-product is assumed not to return, though on a hydroxylated oxide it might, by taking a neighbouring OH's proton.", "the_inhibitor's_fate": {"Ru(0001)": {"r²SCAN+rVV10": ["thins or decomposes", "thins or decomposes", "thins or decomposes"], "rev-vdW-DF2": ["thins or decomposes", "thins or decomposes", "thins or decomposes"], "optB88-vdW": ["thins or decomposes", "thins or decomposes", "thins or decomposes"]}, "SiO₂": {"r²SCAN+rVV10": ["reacts too slowly to stay", "reacts too slowly to stay", "reacts too slowly to stay"], "rev-vdW-DF2": ["reacts too slowly to stay", "reacts too slowly to stay", "reacts too slowly to stay"], "optB88-vdW": ["reacts too slowly to stay", "reacts too slowly to stay", "reacts too slowly to stay"], "HSE06-D3(BJ)": ["reacts too slowly to stay", "reacts too slowly to stay", "reacts too slowly to stay"], "ωB97M-V": ["reacts too slowly to stay", "reacts too slowly to stay", "reacts too slowly to stay"]}}, "log10_of_the_precursor's_uptake_on_Ru(0001)_over_that_on_SiO₂": {"without the inhibitor": {"r²SCAN+rVV10": ["11.3 to 23.4", "10.0 to 22.0", "9.1 to 21.1"], "rev-vdW-DF2": ["12.2 to 24.7", "10.7 to 23.1", "9.6 to 21.9"], "optB88-vdW": ["10.1 to 22.2", "9.0 to 21.1", "8.2 to 20.3"], "spread": [2.5, 2.0, 1.6]}}, "at_250_C": {"the inhibitor": "By r²SCAN+rVV10, on Ru(0001) the inhibitor thins or decomposes, and on SiO₂ it reacts too slowly to stay. On Ru(0001) heat breaks up a better-held molecule of the layer in very roughly 10^-8 s (CH₃S* → CH₃* + S*, -0.1 eV), though its fragments may rejoin. What that leaves can differ from the calculated gap.", "without the inhibitor": "By r²SCAN+rVV10, on Ru(0001) the precursor binds by 4.8 eV and stays, and is assumed to be taken up at every collision, which is an upper limit, as any barrier on its way in is left out. On SiO₂ the precursor is taken up by reacting (O–H* + RuO₄ → O–RuO₃(OH)*), at under 10^-10 s⁻¹, or at about 10^-6 s⁻¹ if that product, which can fall back, is used up at once. Its calculated uptake is at least tenfold faster on Ru(0001) by all 3 methods."}}, "run_times": {"about": "Measured hours of all the calculations that this pair draws on, most of which other records share. A card is a GPU.", "programs": ["dft", "dft", "PET-MAD-S 1.6.0", "simple-dftd3 1.7"], "r²SCAN+rVV10": {"core_hours": 1214.62}, "rev-vdW-DF2": {"core_hours": 191.5}, "optB88-vdW": {"core_hours": 207.48}, "HSE06-D3(BJ)": {"core_hours": 0.85, "card_hours": 0.06}, "ωB97M-V": {"core_hours": 2.2, "card_hours": 0.13}, "searches, and other runs": {"core_hours": 557.22, "card_hours": 0.18}}}